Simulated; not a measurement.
{"formula": "ZrGeO4", "space_group": "I4_1/a", "property": "relaxed structure and ground state", "method": {"name": "vdW-DF-cx", "program": "VASP 6.6.1", "in_general": "The crystal is relaxed with density functional theory in VASP, a plane-wave PAW code, using vdW-DF-cx, a nonlocal van der Waals functional, with spin. DFT starts from a learned potential's guess (PET-MAD or PET-OMat) where that lies near the starting structure, and from the starting structure too where the guess goes far. A few collinear magnetic orders are tried wherever a moment survives, and the relaxation keeps the starting symmetry unless such an order lowers it. All this is at 0 K, for perfectly ordered crystals, without zero-point energy, spin–orbit coupling or a Hubbard U. VASP gives the energies, forces and stresses, and our own optimiser moves the atoms and the cell, with the stress corrected for the finite cutoff."}, "values": {"volume_Å3_per_atom": 10.46, "density_g_per_cm3": 6.03, "formation_energy_eV_per_atom": -2.702, "band_gap_eV": 3.94, "least_direct_gap_eV": 4.05, "magnetic_order": "none"}, "structure": {"origin_choice": 2, "cell": {"a": 4.875, "c": 10.561}, "sites": [["Zr", "4a", 0, 0.25, 0.125], ["Ge", "4b", 0, 0.25, 0.625], ["O", "16f", 0.1736, 0.0171, 0.2923]], "relaxed_in": "vdW-DF-cx", "starting_structure": "a measured one from the Crystallography Open Database", "before_relaxation": {"space_group": "I4_1/a", "origin_choice": 2, "cell": {"a": 4.866, "c": 10.55}, "sites": [["Zr", "4a", 0, 0.25, 0.125], ["Ge", "4b", 0, 0.25, 0.625], ["O", "16f", 0.1726, 0.0164, 0.2928]]}}, "measured": ["Measured at an unlisted temperature: a = 4.866 Å and c = 10.550 Å (Ennaciri et al., Materials Research Bulletin 19, 793, 1984; COD 1542115). The relaxed volume is 0.5% larger. In the measured cell, the relaxed fractional coordinates put every atom within 0.01 Å of its measured place."], "notes_on_the_results": {"notes": ["Relaxed ZrGeO₄: space group I4_1/a, 12 atoms in the primitive cell, 10.46 Å³ per atom, 6.03 g/cm³", "Neighbours: Zr has 8 O (4 at 2.14 and 4 at 2.26 Å) [ZrO₈ triangular dodecahedron]. Ge has 4 O at 1.78 Å [GeO₄ tetrahedron, angles 104 to 121°]. O has 1 Ge at 1.78 Å and 2 Zr at 2.14 and 2.26 Å. The shortest Zr–Ge distance is 3.45 Å, Zr–Zr 3.59 Å and Ge–Ge 3.59 Å.", "Formation energy: −2.702 eV per atom, from hcp Zr (space group P6_3/mmc), Ge (space group Fd-3m) and O₂ molecules.", "Magnetism: no moments survive from a start with parallel spins.", "Band gap (vdW-DF-cx): 3.94 eV, indirect, from Γ to a point near k = (0.58, 0.14, 0). The least direct gap is 4.05 eV, at a point near k = (0.58, 0.11, 0.06). Here k is in the reciprocal axes of the conventional cell."]}, "run_times": {"this_calculation": ["VASP, vdW-DF-cx single point, 2 runs (12 atoms): 89 s (36 k-points, spin-polarised, light settings) and 2.5 min (144 k-points) on 16 vCPUs (AMD EPYC).", "The learned potential PET-OMat, finite-difference Hessian to precondition DFT's relaxation (12 atoms): 7 s on 4 vCPUs (Intel Xeon).", "VASP, vdW-DF-cx relaxation (12 atoms, 36 k-points, 3 steps): 85 s on 16 vCPUs (AMD EPYC).", "VASP, vdW-DF-cx single point with band energies (12 atoms, 75 k-points, bands at 130 k-points): 3.5 min on 16 vCPUs (AMD EPYC).", "Together these used 2.4 vCPU-hours."]}}